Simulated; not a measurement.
{"formula": "TbNiIn2", "space_group": "Cmcm", "property": "orbital make-up of the electronic states", "method": {"name": "r²SCAN, with Löwdin's projections of the states", "program": "our DFT code", "known_error": "In our tests on 61 crystals, our DFT code and VASP agreed within 0.05 eV on a centre and 1 point on a share nine times in ten, but another choice of orbitals often changes a share by 10 to 60% of itself, and typically moves a centre by 0.1 eV, or by 0.3 for an early metal's d and 0.7 for a metal's p."}, "notes": ["Our DFT code projects the states on free atoms' orbitals, made orthogonal by Löwdin's method, and our own script averages over energy, so counts and shares are approximate.", "A shell's centre is the mean energy of the middle 80% of its filled states, over all its element's atoms, and its marks are the means around their 10% and 90% points. Its count includes its share of the bonds, so a formally empty shell has one too.", "Energies are from the Fermi level, and states are counted down to −12 eV, or −17 for Tb 5d, In 5s and In 5p. A shell may have gaps between its marks, so its centre is a mean and needn't be a level. Weight in a distant band can pull a mark far out, and the centre too.", "Densities of states are of both spins, and are converged to about 5%, except beside narrow peaks and in dips. Those at the Fermi level are averaged over about 0.1 eV, so beside a steep edge they take in its tail.", "The rest of the states lies in shells that aren't named, such as most elements' outer s, or in no orbital, as between the atoms. Most metals' empty p shells aren't projected on, so their neighbours' counts and shares take in part of that weight.", "The d shell of Tb is wide enough to take in part of the neighbours' states, so its weight in the filled states and at the Fermi level can be too high.", "These states are calculated without spin–orbit coupling, which would split In 5p.", "The remaining notes are on the crystal's structure and ground state.", "Tb is calculated as trivalent, with its 4f electrons held in the core, so their moment and levels are left out. Its PAW file is pslibrary's, regenerated with an added f projector that was set by agreement with VASP."], "values": {"filled_shells": {"Tb 5d": {"electrons_per_atom": 2.2, "centre_eV": -2.21, "lower_mark_eV": -6.1, "upper_mark_eV": -0.3}, "Ni 3d": {"electrons_per_atom": 8.9, "centre_eV": -1.69, "lower_mark_eV": -2.5, "upper_mark_eV": -1.0}, "In 5s": {"electrons_per_atom": 1.1, "centre_eV": -6.01, "lower_mark_eV": -8.4, "upper_mark_eV": -2.3}, "In 5p": {"electrons_per_atom": 2.3, "centre_eV": -2.83, "lower_mark_eV": -6.7, "upper_mark_eV": -0.5}}, "states_at_the_fermi_level_per_eV_per_atom": 0.43, "mean_states_per_eV_per_atom_in_ranges_from_the_fermi_level": {"−1.5 to 0 eV": 0.9, "−0.3 to 0 eV": 0.59, "0 to 0.3 eV": 0.33, "0 to 1.5 eV": 0.45}, "shares_at_the_fermi_level_percent": {"Tb 5d": 40, "In 5p": 32, "Ni 3d": 18, "In 5s": 3, "the rest": 7}, "states_at_the_fermi_level_per_eV_per_atom_of_its_element": {"Tb 5d": 0.7, "Ni 3d": 0.32, "In 5s": 0.026, "In 5p": 0.27}}, "structure": {"cell": {"a": 4.318, "b": 10.453, "c": 7.305}, "sites": [["Tb", "4c", 0, 0.0677, 0.25], ["Ni", "4c", 0, 0.7874, 0.25], ["In", "8f", 0, 0.3555, 0.0497]], "relaxed_in": "r²SCAN", "starting_structure": "a calculated one from the Materials Project"}, "ground_state": {"method": "r²SCAN", "program": "our DFT code", "energy_above_hull_meV_per_atom": 0, "magnetic_order_without_4f_moments": "none"}, "notes_on_the_results": {"notes": ["Within 1.5 eV of the Fermi level the density of states, per eV and atom and averaged over about 0.1 eV, is highest (2.46) at the lower end of that range. Within 1.5 eV of the Fermi level it is lowest (0.27) at +0.50 eV."]}, "run_times": {"this_property": ["Our DFT code, r²SCAN single point with density of states (8 atoms, 405 k-points, 2,601-point k-mesh for the density of states): 44 s on 16 vCPUs (AMD EPYC)."]}}